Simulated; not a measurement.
{"formula": "Ca3MoO6", "space_group": "P2_1/c", "property": "Bader charges", "method": {"name": "r²SCAN, with Bader's analysis of the density", "program": "our DFT code", "known_error": "In our tests on over 100 crystals, our DFT code's and VASP's mean charges of an element differed by 0.01 e in the median, and by about 0.3 e at most, in perchlorates, where our DFT code's match a calculation with all the electrons."}, "notes": ["A Bader charge is not an oxidation state: in a salt it's usually smaller, and in an alloy it also counts how the atoms share the space.", "Our own script averages the atoms' charges, and gives any maximum of the density on a bond between two like atoms of a non-metal or metalloid to those atoms.", "The remaining notes are on the crystal's structure and ground state.", "The gap in r²SCAN is typically 20 to 30% too narrow, by our tests."], "caution": "The crystal's structure or ground state is in some doubt; see the notes after the results.", "structure": {"cell": {"a": 5.513, "b": 5.811, "c": 9.677, "beta": 124.51}, "sites": [["Ca", "2a", 0, 0, 0], ["Ca", "4e", 0.2262, 0.0601, 0.7433], ["Mo", "2d", 0.5, 0, 0.5], ["O", "4e", 0.1657, 0.1753, 0.4492], ["O", "4e", 0.2607, 0.725, 0.4279], ["O", "4e", 0.3914, 0.054, 0.2753]], "relaxed_in": "r²SCAN", "starting_structure": "a calculated one from the Alexandria database"}, "values": {"mean_charges_e": {"Ca": 1.59, "Mo": 2.89, "O": -1.28}, "mean_basin_volumes_Å3": {"Ca": 11.6, "Mo": 8.3, "O": 14.1}}, "ground_state": {"method": "r²SCAN", "program": "our DFT code", "energy_above_hull_meV_per_atom": 8, "magnetic_order": "none"}, "notes_on_the_results": {"notes": ["The remaining notes are on the crystal's structure and ground state.", "The crystal lies 8 meV per atom above another structure of this formula, one from Alexandria in space group R-3."]}, "run_times": {"this_property": ["Our DFT code, r²SCAN single point with Bader charges (20 atoms, 150 k-points): 13 s on 16 vCPUs (AMD EPYC)."]}}